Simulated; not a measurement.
{"formula": "CaNb2O3(PO4)2", "space_group": "C2/c", "property": "large polarons", "method": {"name": "r²SCAN, by Fröhlich's model and Feynman's solution of it, from the band masses, the Born charges and the vibrations at Γ", "program": "dft", "known_error": "In our tests on six simple semiconductors and halides, the electrons' coupling lay within 20% of the value that follows from measurements in five (listed by Devreese, arXiv:cond-mat/0004497) and was half of it in CuCl (whose measured phonon we took from memory), and holes, edges of d or f bands and compounds of Pb, Bi or Po weren't tested."}, "notes": ["Masses are in electron masses, at the polar phonons' energy from each band edge, and α is the Fröhlich coupling. The model leaves out short-range forces, which can trap a carrier whatever its α.", "Here k is in the reciprocal vectors of the cell that is given.", "The remaining notes are on the crystal's structure and ground state.", "In a wide-gap oxide of Ti, V, Nb, Ta, Mo or W, the gap in r²SCAN is typically 0 to 15% below the measured edge of absorption, by our tests."], "structure": {"cell": {"a": 14.952, "b": 10.811, "c": 5.231, "beta": 93.72}, "sites": [["Ca", "4e", 0, 0.106, 0.25], ["Nb", "8f", 0.1246, 0.3804, 0.2377], ["P", "8f", 0.1476, 0.1671, 0.7452], ["O", "4e", 0, 0.3327, 0.25], ["O", "8f", 0.0842, 0.0689, 0.6342], ["O", "8f", 0.1117, 0.4751, 0.9267], ["O", "8f", 0.1191, 0.2141, 0.006], ["O", "8f", 0.1495, 0.2752, 0.5526], ["O", "8f", 0.2439, 0.1155, 0.7862]], "relaxed_in": "r²SCAN", "starting_structure": "a calculated one from the Materials Project"}, "values": {"electron_frohlich_coupling": 5.24, "electron_polaron_binding_meV": 472, "electron_polaron_mass_m_e": null, "hole_frohlich_coupling": 6.02, "hole_polaron_binding_meV": null, "hole_polaron_mass_m_e": null, "mean_longitudinal_polar_phonon_meV": 83}, "ground_state": {"method": "r²SCAN", "program": "dft", "energy_above_hull_meV_per_atom": 0, "magnetic_order": "none"}, "notes_on_the_results": {"notes": ["ε∞ is 3.87 and ε₀ is 21.5, and 1/ε∞ − 1/ε₀, as a mean over directions, is 0.211. The longitudinal polar modes that screen most lie between 43 and 146 meV. One mean stands for them only roughly.", "Electrons, at the zone-boundary point k = (1, 0, 0): the conductivity mass is 2.1, and α uses ⟨√m⟩² = 3.6. Summed over the polar modes, α is 5.24, and with a mean phonon of 83 meV the length √(ħ/2mω) is 3.6 Å. The polaron is bound by 472 meV, and its mass is 28. With the band's anisotropy, the coupling adds to the polaron's mass, to first order, as α = 9.33 would in a round band. By direction and band, the masses run from about 0.58 to 21 or more, so one mass stands for them only roughly. The polaron's mass counts as no value, since at so strong a coupling it rises steeply with any error in α, and the carrier may trap itself. Many carriers would lie further from the edge than the band was followed, so the conductivity mass and the polaron's mass are rough. At Γ the conduction bands are within 0.03 eV of this edge, which a parabola with that conductivity mass wouldn't be, so the electrons' values are rough.", "Holes, at Γ: the conductivity mass is 5.7, and α uses ⟨√m⟩² = 4.6. Summed over the polar modes, α is 6.02, and with a mean phonon of 83 meV the length √(ħ/2mω) is 3.1 Å. The polaron is bound by 559 meV, and its mass is 50. With the band's anisotropy, the coupling adds to the polaron's mass, to first order, as α = 6.98 would in a round band. By direction and band, the masses run from about 1.8 to 9.5 or more, so one mass stands for them only roughly. The polaron's binding and mass count as no value, since so strongly coupled a carrier may well trap itself and hop, which a large polaron's model doesn't describe. Many carriers would lie further from the edge than the band was followed, so the conductivity mass and the polaron's mass are rough.", "Each band within 0.12 eV of an edge is calculated out to 0.4 Å⁻¹ from it, and interpolated smoothly between the calculated directions. The conductivity mass is from the carriers' mean squared speed in those bands, by Boltzmann's weights. Their kT is set to two fifths of the phonons' energy, so that a parabolic band's current would be carried at that energy.", "For the coupling and the range of masses, a band is taken as a parabola in each direction, which understates α and the polaron's mass where it flattens further out. Where it doesn't reach the phonons' energy, the parabola is fitted where it comes nearest to that, and is rough. In the coupling, a split-off band counts by its Boltzmann factor at 300 K, or is left out if it's over 0.04 eV away and flat in some direction. A polaron's mass is the conductivity mass times the factor that Feynman's whole solution gives for the ellipsoid that best fits its band."]}, "run_times": {"this_property": ["r²SCAN DFPT Γ-point phonons, permittivity and Born charges with their ground state (32 atoms, 30 k-points, further k-points of its own for the field's response): 2.5 min on 16 vCPUs (AMD EPYC).", "r²SCAN single point with band energies, 8 runs (32 atoms, 30 k-points): from 8 s (bands at 15 k-points) to 32 s (bands at 105 k-points) on 16 vCPUs (AMD EPYC), summing to 2.0 min.", "r²SCAN single point with band energies, 5 runs (32 atoms, 30 k-points, bands at 30 k-points): 28 to 95 s each on 4 vCPUs (Intel Xeon), summing to 4.1 min.", "Together these used 89 vCPU-minutes."]}}